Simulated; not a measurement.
{"formula": "YNiAl2", "space_group": "Cmcm", "property": "relaxed structure and ground state", "method": {"name": "vdW-DF2", "program": "VASP 6.6.1", "in_general": "The crystal is relaxed with density functional theory in VASP, a plane-wave PAW code, using vdW-DF2, a nonlocal van der Waals functional, with spin. DFT starts from a learned potential's guess (PET-MAD or PET-OMat) where that lies near the starting structure, and from the starting structure too where the guess goes far. A few collinear magnetic orders are tried wherever a moment survives, and the relaxation keeps the starting symmetry unless such an order lowers it. All this is at 0 K, for perfectly ordered crystals, without zero-point energy, spin–orbit coupling or a Hubbard U. VASP gives the energies, forces and stresses, and our own optimiser moves the atoms and the cell, with the stress corrected for the finite cutoff."}, "values": {"volume_Å3_per_atom": 18.66, "density_g_per_cm3": 4.48, "formation_energy_eV_per_atom": -0.669, "band_gap_eV": 0.0, "magnetic_order": "none"}, "structure": {"cell": {"a": 4.112, "b": 10.455, "c": 6.945}, "sites": [["Y", "4c", 0, 0.0602, 0.25], ["Ni", "4c", 0, 0.7839, 0.25], ["Al", "8f", 0, 0.3419, 0.055]], "relaxed_in": "vdW-DF2", "starting_structure": "a calculated one from the Materials Project", "before_relaxation": {"space_group": "Cmcm", "cell": {"a": 4.018, "b": 10.292, "c": 6.85}, "sites": [["Y", "4c", 0, 0.0592, 0.25], ["Ni", "4c", 0, 0.7838, 0.25], ["Al", "8f", 0, 0.3381, 0.0557]]}}, "notes_on_the_results": {"notes": ["Relaxed YNiAl₂: space group Cmcm, 8 atoms in the primitive cell, 18.66 Å³ per atom, 4.48 g/cm³", "Neighbours: Y has 3 Ni (1 at 2.89 and 2 at 3.11 Å), 10 Al (4 at 3.12, 2 at 3.24 and 4 at 3.36 Å) and 2 Y at 3.69 Å. Ni has 6 Al (2 at 2.49 and 4 at 2.54 Å) and 3 Y (1 at 2.89 and 2 at 3.11 Å). Al has 3 Ni (1 at 2.49 and 2 at 2.54 Å), 3 Al (1 at 2.71 and 2 at 2.92 Å) and 5 Y (2 at 3.12, 1 at 3.24 and 2 at 3.36 Å).", "Formation energy: −0.669 eV per atom, from hcp Y (space group P6_3/mmc), ferromagnetic fcc Ni (space group Fm-3m) and fcc Al (space group Fm-3m).", "Magnetism: no moments. No lower state came from starting with parallel or opposed spins.", "Band gap (vdW-DF2): none, so it is a metal. The density of states at the Fermi level, averaged over about 0.1 eV, is 0.45 per eV per atom."]}, "run_times": {"this_calculation": ["VASP, vdW-DF2 single point, 8 runs (8 atoms): from 85 s (162 k-points, light settings) to 11 min (288 k-points) on 16 vCPUs, summing to 25 min.", "VASP, vdW-DF2 single point, 4 runs (16 atoms, 96 k-points, spin-polarised, light settings): 3.0 to 14 min each on 32 vCPUs, summing to 24 min.", "The learned potential PET-OMat, finite-difference Hessian to precondition DFT's relaxation, 2 runs (8 atoms): 10 s each on 4 vCPUs (AMD EPYC).", "VASP, vdW-DF2 relaxation, 2 runs (8 atoms): 16 min (120 k-points, 4 steps) and 35 min (288 k-points, 10 steps) on 16 vCPUs.", "VASP, vdW-DF2 single point with band energies (8 atoms, 288 k-points, bands at 166 k-points): 2.4 min on 16 vCPUs (AMD EPYC).", "Together these used 34 vCPU-hours."]}}